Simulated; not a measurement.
{"formula": "NaNH2", "space_group": "Fddd", "property": "surface energy and band edges", "of": {"face": "(0 0 1)", "termination": "Na, with 2 H at 0.33 Å beneath it as cut"}, "method": {"name": "r²SCAN on a slab, with HSE06 for the band edges that are marked so", "program": "dft", "known_error": "In our tests on ten faces, ionisation energies were on average 0.4 eV off in HSE06 and 0.8 in r²SCAN, and up to 1.1 and 1.7 too low (MgO), and seven faces' affinities 0.3 and 0.4 eV off on average, and up to 0.9 and 1.2; the surface energy is untested."}, "notes": ["The band edges are the crystal's own, and leave out the face's states in the gap.", "The cut breaks 11.3 Na–N (2.41 Å) bonds per nm², for the two new faces together.", "The slab is bare and stoichiometric. A learned potential (PET-OMat) chose its cut and starting positions, from which r²SCAN relaxed it, with its middle held. A reconstruction may have been missed.", "The remaining notes are on the crystal's structure and ground state.", "The gap in r²SCAN is typically 20 to 30% too narrow, by our tests."], "caution": "Some of these results are doubtful; see the notes after them.", "values": {"surface_energy_J_per_m2": 0.23, "ionisation_energy_eV": 5.16, "electron_affinity_eV": 2.76, "ionisation_energy_hse06_eV": 5.76, "electron_affinity_hse06_eV": 2.44, "gap_at_face_eV": 1.85, "filled_surface_states_above_valence_top_eV": 0.55, "tensile_surface_stress_averaged_over_directions_N_per_m": -0.1, "outer_atoms_move_out_from_slab_middle_A": {"Na": -1.43}}, "structure": {"origin_choice": 2, "cell": {"a": 7.843, "b": 9.01, "c": 10.192}, "sites": [["Na", "16g", 0.125, 0.125, 0.272], ["N", "16e", 0.366, 0.125, 0.125], ["H", "32h", 0.051, 0.3399, 0.804]], "relaxed_in": "r²SCAN", "starting_structure": "a measured one, of the deuterated compound, from the Crystallography Open Database", "slab": {"atoms": 64, "thickness_A": 20.4, "surface_cell": {"a": 5.97, "b": 5.97, "gamma": 97.9}}}, "ground_state": {"method": "r²SCAN", "program": "dft", "energy_above_hull_meV_per_atom": 0, "magnetic_order": "none"}, "notes_on_the_results": {"notes": ["Relaxing moves Na atoms by up to 1.4 Å, so the values are of a face that has rearranged, and may no longer end as it was cut.", "Hydrogen atoms well under the face turn as it relaxes, so a thicker slab may have a lower surface energy, and a thinner slab gives 0.23 J/m²."]}, "run_times": {"this_property": ["The learned potential PET-OMat, first guess at the structure, which DFT may not use (16 atoms): 11 s on 4 vCPUs (AMD EPYC).", "The learned potential PET-OMat, screening and relaxations of candidate slabs, 3 runs (at most 128 atoms): from 2.9 min (1 face) to 14 min (12 faces) on 16 vCPUs (AMD EPYC), summing to 22 min.", "r²SCAN relaxation in a fixed cell, 6 runs (cell with vacuum): from 9 s (48 atoms, 9 k-points, 6 steps) to 21 s (96 atoms, 6 k-points, 4 steps) on 16 vCPUs (AMD EPYC), summing to 1.7 min.", "r²SCAN single point, 8 runs (cell with vacuum): from 6 s (48 atoms, 9 k-points) to 19 s (96 atoms, 12 k-points) on 16 vCPUs (AMD EPYC), summing to 96 s.", "r²SCAN single point, 4 runs: from 7 s (16 atoms, 80 k-points) to 25 s (64 atoms, 4 k-points, cell with vacuum) on 4 vCPUs (AMD EPYC), summing to 49 s.", "r²SCAN single point with band energies, 3 runs (cell with vacuum): from 26 s (64 atoms, 16 k-points, bands at 29 k-points) to 41 s (96 atoms, 12 k-points, bands at 14 k-points) on 16 vCPUs (AMD EPYC), summing to 98 s.", "r²SCAN single point with band energies, 2 runs (16 atoms, bands at 1 k-point): 5 s (45 k-points) and 6 s (4×4×4 k-mesh) on 4 vCPUs (AMD EPYC).", "HSE06 single point with band energies (16 atoms, 4×4×4 k-mesh, bands at 1 k-point): 8 s on 16 vCPUs (AMD EPYC).", "HSE06 single point, 3 runs (cell with vacuum): from 22 s (48 atoms, 9 k-points) to 29 s (48 atoms, 6 k-points) on 16 vCPUs (AMD EPYC), summing to 79 s.", "Together these used 7.6 vCPU-hours.", "These runs were for 3 cuts of its faces together."]}}